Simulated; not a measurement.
{"formula": "ScVO4", "space_group": "C2/m", "property": "relaxed structure and formation energy", "method": {"name": "r²SCAN", "program": "dft", "known_error": "On oxides and halides in our tests, it missed measured formation enthalpies by 0.07 eV per atom and volumes by 1% on average. Its competing phases and elements may have used any of our builds. Put on one zero, their energies agreed within 0.13 meV per atom in nine of ten, but about one magnetic run in fifty ended in another state."}, "notes": ["A learned potential took the relaxation's first steps, and DFT finished it. No distortion of lower symmetry was looked for, except any that an order of spins or orbitals brings, so the crystal may be unstable against one.", "The hull is built from a list of measured and predicted phases of these elements, in the same method. Most of those were relaxed by a learned potential and then loosely by DFT, which in a few left the potential's cell as it was.", "In our tests the cohesive energies of 22 transition metals missed by 0.4 eV per atom on average, and a compound carries its elements' errors in proportion.", "A label such as O1 counts that element's sites, in the structure's order.", "The formation energy is relative to hcp Sc (ferromagnetic in r²SCAN, unlike the real metal; the moments lower that metal by about 40 meV per Sc atom), bcc V and O₂ molecules.", "In our tests on thirteen oxides of pentavalent V, the gap in r²SCAN was from 13% narrower than the measured one to 30% wider, and more often wider."], "values": {"formation_energy_eV_per_atom": -3.051, "energy_above_hull_meV_per_atom": 88, "cohesive_energy_eV_per_atom": 6.39, "band_gap_eV": 2.71, "gap_is_direct": false, "least_direct_gap_eV": 2.79, "density_g_per_cm3": 3.49, "volume_Å3_per_atom": 12.69, "magnetic_order": "none", "dimensions_of_bonding": 3, "is_polar": false, "nearest_neighbours_Å": {"V–O": 1.65, "Sc–O": 2.0}, "neighbours": {"Sc": "6 O at 2.00 to 2.22 Å", "V": "5 O (2 at 1.65 to 1.68 and 3 at 1.91 to 2.04 Å, the nearest two 106° apart) [1 more O at 2.63 Å]", "O1": "1 V at 1.68 Å and 1 Sc at 2.07 Å (V–O–Sc 157°)", "O2": "1 V at 1.65 Å and 1 Sc at 2.07 Å (V–O–Sc 175°)", "O3": "3 Sc (2 at 2.00 and 1 at 2.22 Å) and 1 V at 2.04 Å", "O4": "2 V at 1.91 Å (154° apart) and 1 Sc at 2.17 Å"}, "shortest_distances_of_other_pairs_Å": {"Sc–V": 3.16, "Sc–Sc": 3.25, "V–V": 3.5}, "lowest_mixture_of_other_formulas": [{"formula": "ScV3O9", "space_group": "C2/c", "share_of_atoms": 0.722, "formation_energy_eV_per_atom": -2.786, "structure_is_from": "Alexandria"}, {"formula": "Sc2O3", "space_group": "Ia-3", "share_of_atoms": 0.278, "formation_energy_eV_per_atom": -3.857, "structure_is_from": "the Materials Project"}], "energy_above_that_mixture_meV_per_atom": 33}, "measured": ["Measured on ScVO4 (I41/amd): density 3600 kg/m³.", "Measured on ScVO4 (I41/amd): optical gap 3.49 eV (77 K, lowest band of the luminescence excitation spectrum).", "Measured on ScVO4 (I41/amd): volume 11.72 Å³/atom (diffraction).", "Measured on ScVO4 (I41/amd): volume 11.79 Å³/atom (296 K, diffraction)."], "structure": {"cell": {"a": 12.41, "b": 3.727, "c": 6.857, "beta": 106.18}, "sites": [["Sc", "4i", 0.2007, 0, 0.301], ["V", "4i", 0.1008, 0, 0.7363], ["O", "4i", 0.0404, 0, 0.3367], ["O", "4i", 0.1392, 0, 0.9871], ["O", "4i", 0.2408, 0, 0.6367], ["O", "4i", 0.3753, 0, 0.2975]], "relaxed_in": "r²SCAN", "before_relaxation": {"source": "a calculated one from the Open Quantum Materials Database", "space_group": "C2/m", "cell": {"a": 12.472, "b": 3.757, "c": 6.662, "beta": 106.44}, "sites": [["Sc", "4i", 0.2007, 0, 0.2942], ["V", "4i", 0.0974, 0, 0.7139], ["O", "4i", 0.0482, 0, 0.3559], ["O", "4i", 0.1337, 0, 0.9782], ["O", "4i", 0.2445, 0, 0.643], ["O", "4i", 0.3792, 0, 0.3102]]}}, "notes_on_the_results": {"notes": ["Through its 6 O, Sc shares edges with 2 Sc and 2 V, and corners with 2 Sc (Sc–O–Sc 137°) and 3 V. Through its 5 O, V shares edges with 2 Sc, and corners with 3 Sc and 2 V (V–O–V 154°).", "The crystal lies 88 meV per atom above another structure of this formula, a measured one (COD 4501809) in space group I4_1/amd. That structure has a formation energy of −3.138 eV per atom and 11.7 Å³ per atom, and is listed with 12 atoms in its primitive cell. On its own mesh of k-points, that structure's gap is 3.0 eV in r²SCAN.", "No moments survive from a start with parallel spins.", "The band gap is indirect, from a point near k = (0.25, 0.36, 0) to the zone-boundary point k = (0, 0, 0.5). The least direct gap lies at a point near k = (1, 0.29, 0). Here k is in the reciprocal axes of the conventional cell."]}, "run_times": {"relaxation_and_ground_state": ["The learned potential PET-OMat, first guess at the structure, which DFT may not use (12 atoms): 9 s on 4 vCPUs (AMD EPYC).", "r²SCAN single point, 2 runs (12 atoms): 11 s (72 k-points, spin-polarised) and 14 s (240 k-points) on 4 vCPUs (AMD EPYC).", "r²SCAN relaxation (12 atoms, 72 k-points, 9 steps): 18 s on 4 vCPUs (AMD EPYC).", "r²SCAN single point with band energies (12 atoms, 72 k-points, bands at 138 k-points): 7 s on 16 vCPUs (AMD EPYC).", "r²SCAN single point with band energies, 2 runs (12 atoms, 72 k-points): 7 s (bands at 10 k-points) and 9 s (bands at 40 k-points) on 4 vCPUs (AMD EPYC).", "Together these used 6.4 vCPU-minutes."]}}